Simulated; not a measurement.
{"formula": "Rb3GdSb2O6", "space_group": "P-3m1", "property": "electric field gradients and quadrupole couplings", "method": {"name": "r²SCAN", "program": "dft", "known_error": "In our tests on 74 crystals, none a known magnet or with a U, 83 quadrupole couplings lay typically 10% from the measured ones, but small ones can be far off, and in four salts with nearly degenerate d orbitals Fe's Mössbauer splittings were mostly 1.6 to 3 times too large."}, "notes": ["The gradients are for atoms at rest. Vzz is the tensor's principal value of largest size. A coupling is the size of eQVzz/h, for the isotope's tabulated quadrupole moment Q (Stone, IAEA, INDC(NDS)-0833, 2021). A site's number counts its element's sites in the structure's order.", "Spin–orbit coupling is left out, which can move the gradients at and beside Gd and Sb. In our tests it moved some heavy elements' by next to nothing, and Bi's in Bi₂Se₃ by over half.", "The gradient at Gd is less sure than the known error says: in our tests on three metals, Gd's was 0.4 to 1.6 times the measured one.", "The gradients are those of the magnetic state, whose order, uneven filling of the orbitals or slight distortion can give a site a gradient or an asymmetry that the structure's symmetry forbids. Where it makes a site's atoms differ, the largest is given. An NQR line leaves out the hyperfine field of that order, which would split it.", "The remaining notes are on the crystal's structure and ground state.", "The gap in r²SCAN is typically 20 to 30% too narrow, by our tests.", "r²SCAN can choose the wrong magnetic order, or give one to a crystal that really has none."], "caution": "The crystal's structure or ground state is in some doubt; see the notes after the results.", "values": {"sites": {"Rb1": {"Vzz_1e21_V_per_m2": -9.08, "asymmetry": 0.0, "isotope": "87Rb", "quadrupole_coupling_size_MHz": 29.3, "highest_NQR_line_MHz": 14.7}, "Rb2": {"Vzz_1e21_V_per_m2": 3.97, "asymmetry": 0.0, "isotope": "87Rb", "quadrupole_coupling_size_MHz": 12.8, "highest_NQR_line_MHz": 6.41}, "Gd": {"Vzz_1e21_V_per_m2": -2.25, "asymmetry": 0.0, "isotope": "155Gd", "quadrupole_coupling_size_MHz": 69.1, "highest_NQR_line_MHz": 34.6}, "Sb": {"Vzz_1e21_V_per_m2": -30.3, "asymmetry": 0.0, "Vzz_axis": "along c", "isotope": "121Sb", "quadrupole_coupling_size_MHz": 398, "highest_NQR_line_MHz": 119}, "O": {"Vzz_1e21_V_per_m2": 7.82, "asymmetry": 0.12, "isotope": "17O", "quadrupole_coupling_size_MHz": 4.84, "highest_NQR_line_MHz": 1.45}}}, "structure": {"cell": {"a": 6.168, "c": 7.47}, "sites": [["Rb", "1a", 0, 0, 0], ["Rb", "2d", "1/3", "2/3", 0.3442], ["Gd", "1b", 0, 0, 0.5], ["Sb", "2d", "1/3", "2/3", 0.8067], ["O", "6i", 0.1741, 0.8259, 0.6828]], "relaxed_in": "r²SCAN", "starting_structure": "a guess, made by putting other elements into another crystal's structure, and relaxing or resizing it with learned potentials"}, "ground_state": {"method": "r²SCAN", "program": "dft", "energy_above_hull_meV_per_atom": 0, "magnetic_order": "ferromagnetic", "kind_of_order_is_decided_in_this_method": false}, "notes_on_the_results": {"notes": ["By Löwdin's projections, Sb's p orbital along the axis of Vzz holds 1.02 electrons, and the two across it 0.60 each on average. These counts move charge from anions to cations, so they compare only between sites with like neighbours, and to about 0.03 electron. In our tests such counts followed large changes of a gradient, but not always those of about 10%.", "The remaining notes are on the crystal's structure and ground state.", "The magnetic order is undecided, since the lowest states are too close to rank with confidence.", "The gap depends on the order: in r²SCAN and on the same k-points, another state, with opposed spins and no net moment, has a gap that is 0.10 eV wider."]}, "run_times": {"this_property": ["r²SCAN single point with electric field gradients (12 atoms, 144 k-points, spin-polarised): 49 s on 4 vCPUs (AMD EPYC).", "r²SCAN single point (12 atoms, 144 k-points, spin-polarised): 76 s on 4 vCPUs (AMD EPYC).", "Together these used 8.3 vCPU-minutes."]}}